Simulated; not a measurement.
{"formula": "InAl2Sb3", "space_group": "Cc", "property": "point defect", "of": {"defect": "In on Al's site", "site": ["Al", "4a", 0.0003, 0.253, 0.5006]}, "method": {"name": "DD-RSH-CAM supercell at one k-point, with the atoms held where r²SCAN+rVV10 left them after a search in PBEsol, and corrected for its size", "program": "VASP 6.6.1, with our DFT code for the band gap and the permittivities, and pydefect 0.10.1 for the correction", "known_error": "This sort of defect wasn't checked systematically, but donors' levels deeper than 0.1 eV were 0.4 eV from measured ones on average, and anion vacancies' 0.2 eV."}, "notes": ["Charges from +2 to −2 were calculated, in a supercell of 48 atoms whose images lie 11.7 Å apart. There, at one mean-value k-point, away from Γ, VASP relaxed 17 defect structures with PBEsol, and then, with r²SCAN+rVV10, the best at each charge that the defect held. A relaxation stops, often at its first step in the second functional, once it is predicted to gain under 4 meV more in the first or 8 meV in the second, and that gain is counted. One that runs out of steps may have up to 50 meV left. The size correction (after Kumagai and Oba) uses a static permittivity of 12.8 to 12.9 by axis. Of two sites it is on the one that is lowest at a charge of 0, by 0.01 eV in PBEsol. Its other charges were started only there, and on another site its levels may differ.", "An electron that might trap itself beside it wasn't sought. Only the nearest neighbours are listed, so longer bonds may be left out.", "The remaining notes are on the crystal's structure and ground state.", "The gap in r²SCAN+rVV10 is typically 20 to 30% too narrow, by our tests.", "With spin–orbit coupling a gap in r²SCAN+rVV10 is usually too narrow, so it needn't be nearer the real one than the gap without."], "values": {"host_band_gap_eV": 1.66, "stable_charges": [0], "transition_levels": []}, "structure": {"cell": {"a": 7.675, "b": 13.308, "c": 7.675, "beta": 109.31}, "sites": [["In", "4a", 0, 0.0856, 0], ["Al", "4a", 0.0003, 0.253, 0.5006], ["Al", "4a", 0.0006, 0.4171, 1.0001], ["Sb", "4a", 0.1111, 0.4177, 0.3686], ["Sb", "4a", 0.1311, 0.2583, 0.8701], ["Sb", "4a", 0.1344, 0.0909, 0.3869]], "relaxed_in": "r²SCAN+rVV10", "starting_structure": "a calculated one from the Alexandria database"}, "ground_state": {"method": "r²SCAN+rVV10", "program": "our DFT code", "energy_above_hull_meV_per_atom": 1, "magnetic_order": "none"}, "notes_on_the_results": {"notes": ["VASP then ran DD-RSH-CAM on one of the defect's structures and on the perfect cell, with the atoms held. Those are the states that were stable in r²SCAN or might become so, and the hybrid hasn't tested any other charge. The valence-band top is the perfect cell's highest level, moved by r²SCAN's step from its k-point to the true top, and the gap of 1.7 eV is DD-RSH-CAM's by our DFT code. These values leave out spin–orbit coupling, which narrows the ground state's gap by 0.21 eV. DD-RSH-CAM's share of exact exchange falls from 100% at short range to 9% at long range, which is the inverse of the crystal's electronic permittivity, and is half way between at 0.4 Å.", "The defect is neutral at every Fermi level, with no level found in the gap. No positive state was found to be stable in the gap. No negative state was found to be stable in the gap.", "Counting from the valence-band top, the study from r²SCAN+rVV10's energies, in HSE06's gap of 1.6 eV, has no level in the gap.", "At a charge of 0, it has 4 Sb at 2.78 to 2.81 Å, where Al had 4 Sb at 2.67 Å."]}, "run_times": {"this_property": ["Our DFT code, r²SCAN DFPT permittivity and Born charges with their ground state (12 atoms, 4×4×4 k-mesh, 6×6×6 k-mesh for the density and further k-points of its own for the field's response): 3.2 min on 16 vCPUs (AMD EPYC).", "Our DFT code, RPA@r²SCAN dielectric matrix at one q-point with its ground state (12 atoms, 1 k-point, 1,543 empty bands, 150 eV screening cutoff): 36 s on 16 vCPUs (AMD EPYC).", "Our DFT code, DD-RSH-CAM single point (12 atoms, 36 k-points): 2.7 min on 16 vCPUs (AMD EPYC).", "Our DFT code, DD-RSH-CAM's screened stand-in single point with band energies (12 atoms, 36 k-points, bands at 2 k-points): 3.0 min on 16 vCPUs (AMD EPYC).", "Our DFT code, r²SCAN single point, 2 runs (12 atoms): 11 s (3×3×3 k-mesh) and 29 s (5×5×5 k-mesh) on 4 vCPUs (AMD EPYC).", "Our DFT code, r²SCAN single point with band energies (12 atoms, 3×3×3 k-mesh, bands at 72 k-points): 20 s on 16 vCPUs (AMD EPYC).", "Our DFT code, r²SCAN single point with band energies, 3 runs (12 atoms): from 13 s (3×3×3 k-mesh, bands at 8 k-points) to 20 s (4×4×4 k-mesh, bands at 4 k-points) on 4 vCPUs (AMD EPYC), summing to 53 s.", "Our DFT code, HSE06 single point with band energies (12 atoms, 36 k-points, bands at 2 k-points): 2.5 min on 16 vCPUs (AMD EPYC).", "Our DFT code, r²SCAN DFPT Γ-point phonons, permittivity and Born charges with their ground state (12 atoms, 4×4×4 k-mesh, 6×6×6 k-mesh for the density and further k-points of its own for the field's response): 7.3 min on 16 vCPUs (AMD EPYC).", "pydefect, finite-size charge corrections, 14 runs: 2 to 3 s each on 4 vCPUs (AMD EPYC), summing to 29 s.", "Its runs, timed or not, include those on the perfect crystal, and the semilocal search for the defect's structures."]}}